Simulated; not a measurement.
{"what": "Modifying a surface, as before an etch: added F, on bare Mo(100)", "coverage": "12 F atoms in the cell, which is 15.2 per nm², or 3/2 for each (1×1) cell of the unreconstructed face", "series": "The coverage changes, through 1, 2, 4, 6, 8, 12, 16 and 24 in the cell.", "method": "Plane-wave PAW DFT in our DFT code, with a smooth cutoff centred on 570 eV, a shifted 4×4 mesh, a dipole correction, and Gaussian smearing of 0.2 eV, extrapolated to zero. Slabs and gases were relaxed in r²SCAN+rVV10. RPBE and rev-vdW-DF2 are single points on the r²SCAN+rVV10 structures and lattice, and of those only rev-vdW-DF2 has dispersion. The cell keeps the untreated lattice, so a modified layer can be strained. Energies have no zero-point, thermal or spin–orbit terms, and none is a barrier. Each slab's energy had a search for lower electronic states, spin-polarised ones included. Each gas is the lowest of a few shapes, in each functional's own lowest spin, which needn't be the measured ground state.", "starting_surface": "Mo₅₆, over 79.1 Å². The slab was cut from the bulk crystal, with 7 atomic layers. The lowest 2 are held at the bulk's places. It lacks any reconstruction that needs a larger cell or another number of atoms, which the real clean face can have.", "search": "Basin hopping with short anneals, on the learned potentials PET-MAD-XS and PET-MAD-S (1.6), which have no spin, tried 16,357 structures, with the added atoms on the surface, in its bonds and beneath it. The lowest structures with other added elements were also tried here, first on a learned potential. The surface's own atoms could move, but none was added or lost. A structure didn't count if a molecule had come off, if two like added atoms had bonded, if one lay among the held atoms, or if it stood over 6 Å above the starting top. DFT calculated 16 of them and relaxed 4, with PET-MAD-S choosing the optimiser's steps. The lowest in this cell needn't be the real surface's form, nor one that it can reach.", "known_errors": "This kind's check against measurements passed for structures, and missed for energies and levels. In r²SCAN+rVV10, 25 bond lengths of adatoms on metals, Si and Ge were off by a mean 1.3% (0.03 Å), and the commonest site was right in all 30 layers, though for I on Ni(100) the lowest structure was a rebuilt one, and not the measured overlayer. It overbound H, O, Cl and I on metals by a mean 12% of the bond to the free atom (0.41 eV in 14 cases, against a mark of 8%), and by 28% in the four with a halogen. On those 14, rev-vdW-DF2 erred by 12% and RPBE by 5%. They take the lowest calculated coverage, which can be below the measured one. In r²SCAN+rVV10, eight changes of a work function, ionisation energy or electron affinity were off by a mean 38% (0.51 eV, against a mark of 25%), and 11 of 12 measured signs were right. The largest error was 87% (2.6 eV), for O on diamond, where the search found a rebuilt layer that the real surface needn't have. Against nine measured enthalpies of reactions among main-group gases, the bare electronic energies were off by a mean 2% (0.16 eV) in r²SCAN+rVV10, 8% in RPBE, 5% in rev-vdW-DF2 and 2% in HSE06. Against four of tungsten's fluorides, which also lack spin–orbit coupling, r²SCAN+rVV10 overbound by a mean 7% (0.9 eV). Removal energies haven't been checked against measurements, and aren't etch rates. They can jump by several eV between coverages, with how well the hole heals. Of about 1,600 whose remaining atoms another calculation also reached, a fifth were over 10% lower with the rest in its lowest known form. RPBE's removal energies can be far below the others'. In one test each on Si, TiN and HfO₂, relaxing the slabs in RPBE at its own volume raised them by 1, 5 and 19% (up to 0.65 eV), which closed under a fifth of that difference. A second search, twice as hard and from another seed, ended over 0.05 eV a cell above or below the first in 3 of 78 plain overlayers, and in 33 of 76 rebuilt layers. Those 33 differed by a median 3% of the mean reaction energy (0.04 eV), and four by over 10%. On the same structures and one k-point, VASP differed from our DFT code by a mean 0.7% in both 173 reaction energies (0.01 eV) and 100 removal energies (0.03 eV). ", "doubts": ["Some of these results are doubtful; see the notes after them."], "lowest_structure_in_r²SCAN+rVV10": "The added atoms lie on the surface, and break none of its back bonds.", "reaction_energies_eV (negative is downhill)": [{"reaction": "1/2 F₂(g) → F(surface)", "mean_from_the_starting_surface": {"r²SCAN+rVV10": -4.24, "RPBE": -3.55, "rev-vdW-DF2": -3.96}, "methods_on_its_sign": "they agree", "mean_from_8_to_12_in_the_cell": {"r²SCAN+rVV10": -3.63, "RPBE": -2.75, "rev-vdW-DF2": -3.32}}, {"reaction": "F(g) → F(surface)", "mean_from_the_starting_surface": {"r²SCAN+rVV10": -5.11, "RPBE": -4.52, "rev-vdW-DF2": -5.14}, "methods_on_its_sign": "they agree"}, {"reaction": "HF(g) → F(surface) + 1/2 H₂(g)", "mean_from_the_starting_surface": {"r²SCAN+rVV10": -1.43, "RPBE": -0.85, "rev-vdW-DF2": -1.25}, "methods_on_its_sign": "they agree"}], "taking_off_an_atom": {"about": "The energy to take one atom of the surface into the gas, alone or with ligands from within 5 Å. PET-MAD-S ranked up to 12 unlike atoms that have enough within that reach, mostly with only their own and the nearest others, and DFT relaxed what the easiest of those left behind. That had no further search, so each value is an upper bound on its reaction's energy in this cell. A lone atom was taken from a modified site. Bonds and moves are net changes, since a like atom can drop into the hole. Only these products were tried.", "from_this_surface": [{"leaves_as": "Mo(g)", "its_unpaired_electrons_in_r²SCAN+rVV10": 6, "energy_eV": {"r²SCAN+rVV10": 7.3, "RPBE": 6.8, "rev-vdW-DF2": 8.02}, "methods_on_the_sign": "they agree", "bonds_cut": {"Mo–Mo": 4, "Mo–F": 3}, "net_bonds_gained_by_the_rest": {"Mo–F": 4}, "atoms_tried": 1, "largest_move_of_the_rest_Å": 1.22, "doubts": ["Some of these results are doubtful; see the notes after them."], "with_the_rest_in_its_lowest_known_form": {"about": "Another calculation reached a lower structure of the remaining atoms, by taking MoF₄ off the surface with added F (16 in the cell). Getting there from this one may take several hops, which weren't calculated.", "energy_eV": {"r²SCAN+rVV10": 7.04, "RPBE": 6.38, "rev-vdW-DF2": 7.79}, "doubts": ["Some of these results are doubtful; see the notes after them."], "notes_on_the_results": {"doubts": ["It's magnetic in r²SCAN+rVV10 (11.4 μB over all atoms) but hardly or not at all in RPBE, so that may be r²SCAN's known excess of magnetism."]}}, "notes_on_the_results": {"doubts": ["It's magnetic in r²SCAN+rVV10 (11.7 μB over all atoms) but hardly or not at all in RPBE, so that may be r²SCAN's known excess of magnetism."]}}, {"leaves_as": "MoF₄(g)", "its_unpaired_electrons_in_r²SCAN+rVV10": 2, "energy_eV": {"r²SCAN+rVV10": 4.81, "RPBE": 1.98, "rev-vdW-DF2": 4.46}, "methods_on_the_sign": "they agree", "bonds_cut": {"Mo–Mo": 4, "Mo–F": 5}, "its_ligands": "It had 3 of its 4 ligands, and took 1 from other atoms.", "atoms_tried": 3, "largest_move_of_the_rest_Å": 0.28, "doubts": ["Some of these results are doubtful; see the notes after them."], "notes_on_the_results": {"doubts": ["It's magnetic in r²SCAN+rVV10 (11.3 μB over all atoms) but hardly or not at all in RPBE, so that may be r²SCAN's known excess of magnetism."]}}, {"leaves_as": "MoF₆(g)", "its_unpaired_electrons_in_r²SCAN+rVV10": 0, "energy_eV": {"r²SCAN+rVV10": 5.71, "RPBE": 2.03, "rev-vdW-DF2": 4.72}, "methods_on_the_sign": "they agree", "bonds_cut": {"Mo–Mo": 4, "Mo–F": 9}, "net_bonds_gained_by_the_rest": {"Mo–Mo": 1}, "its_ligands": "It had 3 of its 6 ligands, and took 3 from other atoms.", "atoms_tried": 3, "largest_move_of_the_rest_Å": 0.45, "doubts": ["Some of these results are doubtful; see the notes after them."], "notes_on_the_results": {"doubts": ["It's magnetic in r²SCAN+rVV10 (11.4 μB over all atoms) but hardly or not at all in RPBE, so that may be r²SCAN's known excess of magnetism."]}}], "from_the_starting_surface": [{"leaves_as": "Mo(g)", "its_unpaired_electrons_in_r²SCAN+rVV10": 6, "energy_eV": {"r²SCAN+rVV10": 6.42, "RPBE": 5.95, "rev-vdW-DF2": 7.12}, "methods_on_the_sign": "they agree", "bonds_cut": {"Mo–Mo": 6}, "atoms_tried": 3, "largest_move_of_the_rest_Å": 0.22, "doubts": ["Some of these results are doubtful; see the notes after them."], "notes_on_the_results": {"doubts": ["It's magnetic in r²SCAN+rVV10 (11.4 μB over all atoms) but hardly or not at all in RPBE, so that may be r²SCAN's known excess of magnetism."]}}]}, "the_modified_layer": {"about": "All in r²SCAN+rVV10, as means over each group. For the surface's own atoms, two numbers are the values before and after the modification. Bonds are judged by distance. A back bond joins two of the starting surface's atoms, other than H and terminal groups, and counts as broken once it's 25% longer or another atom has gone into it. ICOHP (more negative for a stronger covalent bond, and not a bond energy) and the bond order ICOBI come from our DFT code's own, still provisional projection, and compare only between bonds of the same elements. Bader's charges are left out where their basins are in doubt. Löwdin's depend on the projection, and show only trends.", "added_atoms": [{"atoms": "12 F, bonded to 2 Mo", "height_over_those_Å": 1.3, "Bader_charge_e": -0.66, "Löwdin_charge_e": -0.44, "F–Mo": {"length_Å": 2.073, "ICOHP_eV": -2.93, "ICOBI": 0.33}}], "lowest_and_highest_added_atom_over_the_starting_top_Å": [1.35, 1.45], "mean_distance_to_the_nearest_like_added_atom_Å": {"F": 2.47}, "the_surface's_atoms": [{"atoms": "8 Mo, bonded to 3 F of the added atoms", "rise_Å": 0.12, "Bader_charge_e": [-0.1, 1.0], "change_of_Löwdin_charge_e": 0.75, "back_bonds_an_atom": {"before": 6.0, "kept": 6.0}, "kept_back_bonds": {"to": "Mo", "length_Å": [2.713, 2.879], "ICOHP_eV": [-2.18, -1.65], "ICOBI": [0.605, 0.459]}}], "broken_back_bonds_in_the_cell": 0, "the_cell's_net_and_summed_absolute_moments_μB": {"before": [6.67, 10.8], "after": [7.01, 11.8], "note": "9.5 of that last sum lies on the held atoms at the slab's back, and not in the modified layer."}}, "levels_eV": {"work_function_before_and_after": {"r²SCAN+rVV10": [4.15, 6.92], "RPBE": [3.91, 6.49], "rev-vdW-DF2": [4.36, 6.88]}, "its_change": {"r²SCAN+rVV10": 2.77, "RPBE": 2.58, "rev-vdW-DF2": 2.52}}, "other_structures": {"others_that_r²SCAN+rVV10_relaxed_to_within_0.01_to_0.2_eV_a_cell": 0}, "structure": {"about": "Relaxed in r²SCAN+rVV10, in Cartesian Å, and without its 32 deepest atoms.", "cell": [[8.893, 0.0, 0.0], [0.0, 8.893, 0.0], [0.0, 0.0, 29.0]], "added": ["F 5.32 5.32 12.75", "F 5.80 1.35 12.75", "F 8.02 8.02 12.75", "F 3.10 7.54 12.75", "F 7.55 3.10 12.75", "F 1.35 5.79 12.75", "F 3.57 3.57 12.75", "F 0.88 0.87 12.75", "F 7.78 5.56 12.65", "F 1.11 3.33 12.65", "F 3.34 1.11 12.65", "F 5.56 7.78 12.65"], "others": ["Mo 6.60 4.38 11.42", "Mo 0.07 6.74 11.42", "Mo 2.16 8.82 11.42", "Mo 4.52 2.29 11.42", "Mo 8.83 2.16 11.42", "Mo 6.74 0.07 11.42", "Mo 2.29 4.51 11.42", "Mo 4.38 6.60 11.42", "Mo 6.67 6.67 9.82", "Mo 4.45 8.89 9.82", "Mo 2.22 2.22 9.82", "Mo 0.00 4.45 9.82", "Mo 0.00 8.89 9.80", "Mo 4.45 4.45 9.80", "Mo 6.67 2.22 9.80", "Mo 2.22 6.67 9.80", "Mo 4.45 2.22 8.28", "Mo 6.67 4.45 8.28", "Mo 4.45 6.67 8.28", "Mo 6.67 8.89 8.28", "Mo 0.00 2.22 8.28", "Mo 2.22 4.44 8.28", "Mo 8.89 6.67 8.28", "Mo 2.23 0.00 8.28"]}, "notes_on_the_results": {"doubts": ["It's magnetic in r²SCAN+rVV10 (11.8 μB over all atoms) but hardly or not at all in RPBE, so that may be r²SCAN's known excess of magnetism.", "Of the starting surface: It's magnetic in r²SCAN+rVV10 (10.8 μB over all atoms) but hardly or not at all in RPBE, so that may be r²SCAN's known excess of magnetism."]}, "run_times": ["r²SCAN+rVV10 relaxation of the starting surface in our DFT code, with other functionals' single points (56 atoms): 2,791 s on 32 vCPUs (AMD EPYC).", "r²SCAN+rVV10 relaxations of a gas in our DFT code, with other functionals' single points, 7 runs (1 to 7 atoms): 29 to 1,851 s each on 8 vCPUs (AMD EPYC).", "r²SCAN+rVV10 relaxations with the treatment undone, in our DFT code (56 atoms): 1,152 s on 32 vCPUs (AMD EPYC 9755).", "r²SCAN+rVV10 relaxations of the surfaces that products leave behind, in our DFT code, with other functionals' single points, 2 runs (55 to 61 atoms): 1,841 to 3,787 s each on 32 vCPUs (AMD EPYC).", "basin hopping on the learned potentials PET-MAD-XS and PET-MAD-S (1.6), 2 runs (68 atoms): 950 to 1,616 s each on 16 vCPUs (AMD EPYC).", "r²SCAN+rVV10 relaxations of a coverage's candidates in our DFT code, with other functionals' single points (68 atoms): 4,649 s on 32 vCPUs (AMD EPYC).", "relaxations with a learned potential, and not DFT, 3 runs (68 atoms): 1 to 2 s each on one shared H100."]}